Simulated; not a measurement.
{"formula": "Zn3GeF8", "space_group": "Cm", "property": "elastic stiffness", "method": {"name": "r²SCAN, from the stresses under strains of about 1% with the atoms relaxed, at 0 K", "program": "dft", "known_error": "In our tests of r²SCAN on semiconductors and insulators without moments, the bulk modulus was typically 6% from the measured one (167 crystals), and the shear modulus 4%, mostly too high (57)."}, "notes": ["The constants are the independent ones, in Voigt's notation, with x along a and y in the plane of a and b.", "The remaining notes are on the crystal's structure and ground state.", "The gap of a halide in r²SCAN is typically 25 to 35% too narrow, by our tests."], "caution": "Some of these results are doubtful; see the notes after them.", "structure": {"cell": {"a": 11.859, "b": 4.043, "c": 8.553, "beta": 116.78}, "sites": [["Zn", "2a", 0, 0, 0], ["Zn", "2a", 0.0907, 0, 0.4676], ["Zn", "2a", 0.2743, 0, 0.9261], ["Ge", "2a", 0.3608, 0, 0.4214], ["F", "2a", 0.0947, 0, 0.87], ["F", "2a", 0.1039, 0, 0.2546], ["F", "2a", 0.2372, 0, 0.6773], ["F", "2a", 0.3198, 0, 0.1887], ["F", "2a", 0.4666, 0, 0.9897], ["F", "2a", 0.5437, 0, 0.4758], ["F", "2a", 0.8172, 0, 0.9472], ["F", "2a", 0.9073, 0, 0.4063]], "relaxed_in": "r²SCAN", "starting_structure": "a calculated one from the Alexandria database"}, "values": {"bulk_modulus_GPa": null, "shear_modulus_GPa": null, "young_modulus_GPa": null, "poisson_ratio": null, "elastically_stable": false, "elastic_constants_GPa": {"C11": 54.9, "C12": 24.3, "C13": 16.2, "C22": 80.4, "C23": 8.1, "C33": 31.7, "C44": 6.8, "C55": 9.1, "C66": -0.7, "C15": -7.2, "C25": -0.4, "C35": -0.3, "C46": 0.8}, "density_g_per_cm3": 3.82}, "ground_state": {"method": "r²SCAN", "program": "dft", "energy_above_hull_meV_per_atom": 109, "magnetic_order": "none"}, "notes_on_the_results": {"notes": ["The crystal is mechanically unstable, and has no moduli: a strain in the proportions ε₄ = −0.1, ε₆ = 1 lowers its energy. That strain's stiffness is so near zero that a small error could reverse this."]}, "run_times": {"this_property": ["r²SCAN relaxation in a fixed cell for the elastic constants, 9 runs (12 atoms, 108 k-points): from 9 s (3 steps) to 27 s (7 steps) on 16 vCPUs, summing to 2.8 min."]}}